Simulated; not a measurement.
{"formula": "Pt2NiAl", "space_group": "I4/mmm", "property": "electric field gradients and quadrupole couplings", "method": {"name": "r²SCAN", "program": "our DFT code", "known_error": "These runs use our DFT code's usual PAW data, as the ground state did."}, "notes": ["The gradients are for atoms at rest. Vzz is the tensor's principal value of largest size. A coupling is the size of eQVzz/h, for the isotope's tabulated quadrupole moment Q (Stone, IAEA, INDC(NDS)-0833, 2021).", "Spin–orbit coupling is left out, which can move the gradients at and beside Pt. In our tests it moved some heavy elements' by next to nothing, and Bi's in Bi₂Se₃ by over half.", "We haven't compared a gradient at Pt with measurement, so the known error doesn't cover it.", "The gradients are those of the magnetic state, whose order, uneven filling of the orbitals or slight distortion can give a site a gradient or an asymmetry that the structure's symmetry forbids. Where it makes a site's atoms differ, the largest is given. An NQR line leaves out the hyperfine field of that order, which would split it.", "The remaining notes are on the crystal's structure and ground state.", "r²SCAN can give a metal moments that are too large, or that the real one lacks, and can choose the wrong order."], "caution": "Some of these results are doubtful; see the notes after them.", "structure": {"cell": {"a": 3.937, "c": 7.042}, "sites": [["Pt", "4d", 0, 0.5, 0.25], ["Ni", "2a", 0, 0, 0], ["Al", "2b", 0, 0, 0.5]], "relaxed_in": "r²SCAN", "starting_structure": "a calculated one from the Alexandria database"}, "values": {"sites": {"Pt": {"Vzz_1e21_V_per_m2": 15.2, "asymmetry": 0.06, "Vzz_axis": "along c"}, "Ni": {"Vzz_1e21_V_per_m2": -8.63, "asymmetry": 0.12, "isotope": "61Ni", "quadrupole_coupling_size_MHz": 33.8, "highest_NQR_line_MHz": 16.9}, "Al": {"Vzz_1e21_V_per_m2": 0.68, "asymmetry": 0.88, "isotope": "27Al", "quadrupole_coupling_size_MHz": 2.4, "highest_NQR_line_MHz": 0.647}}}, "ground_state": {"method": "r²SCAN", "program": "our DFT code", "energy_above_hull_meV_per_atom": 24, "magnetic_order": "ferromagnetic", "kind_of_order_is_decided_in_this_method": false}, "notes_on_the_results": {"notes": ["The gradient at Pt is what is left of large parts that cancel.", "The gradient at Ni is less sure than the known error says. In our repeats of gradients over 0.3 × 10²¹ V/m² that passed our other checks, our DFT code's and VASP's sizes differed by over a quarter at 17 of 48 sites of Ni, against 4% of the sites of most other elements.", "At Ni and Al, a coarser mesh of k-points may change the gradient by up to a quarter, or by 0.04 × 10²¹ V/m² where it is small.", "Where the asymmetry is near 1, Vzz's sign and axis say little.", "The remaining notes are on the crystal's structure and ground state.", "The crystal lies 24 meV per atom above another structure of this formula, one from Alexandria in space group P4/mmm.", "The magnetic order is undecided, since an order that lay near or below parallel spins in rougher runs has no final run on this structure.", "A distortion to a lower symmetry strains the crystal by up to 0.4% and shifts atoms by up to 0.02 Å, which is averaged out in the structure that is given."]}, "run_times": {"this_property": ["Our DFT code, r²SCAN single point with electric field gradients (8 atoms, 3,840 k-points, spin-polarised): 2.7 min on 16 vCPUs (Intel Xeon).", "Our DFT code, r²SCAN single point with electric field gradients on a coarser k-mesh as a check (8 atoms, 1,728 k-points, spin-polarised): 2.1 min on 16 vCPUs (Intel Xeon).", "Together these used 76 vCPU-minutes."]}}